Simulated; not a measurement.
{"formula": "CuNiInF6", "space_group": "P-31c", "property": "orbital make-up of the electronic states", "method": {"name": "r²SCAN+U (U = 2.4 eV on Ni), with Löwdin's projections of the states", "program": "our DFT code", "known_error": "In our tests on eleven compounds of Cr to Ni, VASP's U, which acts on other orbitals than our DFT code's, gave the d states 1 to 9 points more of the valence edge, in one made the lowest empty state another band's, and moved the d states' centre up by up to 0.4 eV and the anion's p down by up to 0.6 in the five where those were compared, while another choice of orbitals often changes a share by 10 to 60% of itself."}, "notes": ["Our DFT code projects the states on free atoms' orbitals, made orthogonal by Löwdin's method, and our own script averages over energy, so counts and shares are approximate.", "A shell's centre is the mean energy of the middle 80% of its filled states, over all its element's atoms, and its marks are the means around their 10% and 90% points. Its count includes its share of the bonds, so a formally empty shell has one too.", "What a shell has below the lowest energy that is counted, as in the 2s bands of N, O and F, is left out, so its count can be short.", "Energies are from the Fermi level, and states are counted down to −12 eV, or −17 for In 5s. A shell may have gaps between its marks, so its centre is a mean and needn't be a level. Weight in a distant band can pull a mark far out, and the centre too.", "The U lowers the filled states of the shell that it acts on and raises the empty ones, so these figures depend on its size.", "Densities of states are of both spins, and are converged to about 5%, except beside narrow peaks and in dips. Those at the Fermi level are averaged over about 0.1 eV, so beside a steep edge they take in its tail.", "The rest of the states lies in shells that aren't named, such as most elements' outer s, or in no orbital, as between the atoms. Most metals' empty p shells aren't projected on, so their neighbours' counts and shares take in part of that weight.", "These states are calculated without spin–orbit coupling, which would split In 5p.", "The remaining notes are on the crystal's structure and ground state.", "r²SCAN+U can choose the wrong magnetic order, or give one to a crystal that really has none."], "caution": "The crystal's structure or ground state is in some doubt; see the notes after the results.", "structure": {"cell": {"a": 5.399, "c": 9.032}, "sites": [["Cu", "2b", 0, 0, 0], ["Ni", "2c", "1/3", "2/3", 0.25], ["In", "2d", "2/3", "1/3", 0.25], ["F", "12i", 0.0114, 0.3552, 0.1313]], "relaxed_in": "r²SCAN+U (U = 2.4 eV on Ni)", "starting_structure": "a calculated one from the Alexandria database"}, "values": {"filled_shells": {"Cu 3d": {"electrons_per_atom": 9.9, "centre_eV": -0.38, "lower_mark_eV": -0.8, "upper_mark_eV": 0.0}, "Ni 3d": {"electrons_per_atom": 8.2, "centre_eV": -5.3, "lower_mark_eV": -8.4, "upper_mark_eV": -4.1}, "In 5s": {"electrons_per_atom": 0.5, "centre_eV": -9.0, "lower_mark_eV": -9.4, "upper_mark_eV": -3.9}, "In 5p": {"electrons_per_atom": 0.5, "centre_eV": -7.74, "lower_mark_eV": -8.6, "upper_mark_eV": -5.8}, "F 2p": {"electrons_per_atom": 5.6, "centre_eV": -6.78, "lower_mark_eV": -8.5, "upper_mark_eV": -5.3}}, "states_at_the_fermi_level_per_eV_per_atom": null, "mean_states_per_eV_per_atom_in_ranges_from_the_fermi_level": {"−1.5 to 0 eV": 0.74, "−0.3 to 0 eV": 1.48, "0 to 0.3 eV": 0.022, "0 to 1.5 eV": 0.15}, "shares_at_the_fermi_level_percent": {"Cu 3d": 92, "F 2p": 5, "Ni 3d": 1, "In 5s": 1, "the rest": 2}, "states_at_the_fermi_level_per_eV_per_atom_of_its_element": null}, "ground_state": {"method": "r²SCAN+U", "program": "our DFT code", "energy_above_hull_meV_per_atom": 136, "magnetic_order": "antiferromagnetic", "kind_of_order_is_decided_in_this_method": false}, "notes_on_the_results": {"notes": ["No value is given for the states at the Fermi level, since the states vary too steeply with energy there for an average to describe them.", "Within 1.5 eV of the Fermi level the density of states, per eV and atom and averaged over about 0.1 eV, is highest (3.35) at −0.55 eV. It stays above half of that from −0.62 to −0.43 eV. Unaveraged, it is under 0.002, as in a gap or a very light band, from about −4.02 to −0.57 eV.", "The remaining notes are on the crystal's structure and ground state.", "The magnetic order is undecided, since the lowest states are too close to rank with confidence.", "The electrons with a U may settle in several states, and this is the lowest that a search found in this cell.", "The crystal comes out as a metal with its U, which suits insulators: a U favours moments, and an order of charges or orbitals that would open a gap can be missed."]}, "run_times": {"this_property": ["Our DFT code, r²SCAN+U single point with density of states (18 atoms, 256 k-points, 1,568-point k-mesh for the density of states, spin-polarised): 1.8 min on 16 vCPUs (AMD EPYC)."]}}